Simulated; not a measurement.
{"material": "amorphous In₆₈Sn₃₂ oxide", "nominal_atomic_percent": {"In": 25.56, "O": 62.41, "Sn": 12.03}, "how_its_cells_were_made": "The learned potential PET-MAD-S 1.6 cooled 6 melts of about 100 atoms (starting temperature 3600 to 4000 K) at 79 to 260 K/ps, with its pressure corrected to DFT's, to 45% of their starting temperature, and then to 300 K in a few ps. VASP, in r²SCAN+rVV10 without spin, then relaxed each glass's atoms and volume at 0 K. Springs kept the hot anions from pairing. So fast a quench leaves more disorder than a real glass has, and the composition may really crystallise or unmix.", "cell": "Number 1 of 6. One cell's values scatter about the glass's.", "atoms_in_the_cell": {"In": 26, "O": 63, "Sn": 12}, "structure": {"method": "A learned potential's quench, last relaxed in r²SCAN+rVV10 by our DFT code.", "cubic_cell_side_angstrom": 11.092, "positions_angstrom": {"In": [[1.7, 10.13, 8.18], [7.95, 5.93, 4.51], [6.23, 3.16, 4.36], [8.02, 0.25, 9.1], [2.42, 2.34, 9.43], [10.73, 7.27, 3.78], [3.95, 7.73, 9.63], [7.71, 10.88, 5.02], [1.17, 1.28, 5.58], [5.1, 5.61, 6.99], [9.99, 3.47, 3.37], [10.07, 6.95, 7.39], [1.13, 7.95, 0.75], [10.47, 1.94, 0.59], [9.64, 5.89, 0.84], [9.21, 3.04, 6.56], [4.35, 0.41, 5.49], [10.23, 10.3, 6.74], [2.21, 7.61, 6.44], [2.77, 2.28, 2.95], [0.88, 4.63, 6.43], [4.93, 10.76, 9.11], [4.88, 4.6, 10.14], [7.1, 7.7, 9.96], [5.26, 8.62, 3.71], [2.47, 10.83, 0.21]], "O": [[5.89, 3.73, 6.43], [3.06, 4.48, 2.79], [2.12, 9.42, 1.79], [0.37, 8.68, 7.05], [11.09, 3.07, 5.32], [6.47, 4.97, 3.4], [8.33, 9.64, 6.48], [1.37, 6.5, 2.31], [8.32, 7.47, 8.28], [9.75, 10.3, 8.86], [7.06, 7.48, 3.09], [7.73, 6.75, 0.7], [4.18, 9.55, 10.61], [7.93, 1.66, 7.37], [0.53, 0.65, 7.44], [2.37, 6.81, 10.69], [4.3, 3.04, 8.84], [6.67, 9.63, 8.71], [9.04, 3.82, 0.9], [6.53, 6.71, 5.86], [9.71, 5.49, 3.03], [10.49, 7.5, 10.55], [1.42, 3.73, 8.26], [1.1, 6.2, 4.96], [6.85, 3.85, 9.36], [0.32, 5.02, 10.97], [5.34, 6.65, 10.93], [3.68, 5.7, 8.68], [9.41, 7.13, 5.39], [9.97, 4.82, 7.18], [10.49, 10.71, 1.06], [3.45, 5.84, 5.77], [9.87, 0.5, 5.11], [1.21, 1.51, 10.89], [3.2, 8.71, 7.9], [1.03, 6.34, 7.8], [7.01, 1.44, 1.37], [4.84, 2.45, 3.02], [8.15, 9.35, 11.04], [5.94, 4.18, 0.8], [9.68, 1.64, 2.55], [8.92, 1.73, 10.3], [2.81, 4.11, 10.83], [2.4, 10.51, 5.74], [4.12, 10.58, 3.57], [3.0, 2.11, 5.08], [3.64, 1.04, 1.3], [3.02, 8.15, 4.48], [1.1, 9.56, 10.21], [0.26, 9.31, 4.0], [4.46, 6.92, 2.67], [5.86, 9.48, 5.54], [6.27, 1.02, 4.44], [1.24, 0.63, 3.44], [9.91, 7.95, 1.94], [6.16, 9.81, 2.14], [5.22, 0.75, 7.28], [5.67, 7.28, 8.3], [8.32, 3.65, 4.77], [2.97, 0.38, 9.15], [8.62, 10.02, 3.33], [0.8, 3.17, 2.19], [6.27, 1.22, 9.71]], "Sn": [[6.04, 5.99, 1.73], [10.38, 10.95, 3.13], [5.43, 0.66, 2.23], [7.42, 2.86, 0.05], [1.7, 4.71, 1.31], [1.73, 5.38, 9.42], [7.99, 8.8, 1.89], [10.16, 9.48, 10.59], [6.05, 2.46, 8.03], [2.93, 6.19, 3.82], [6.87, 8.37, 7.01], [2.19, 9.89, 3.75]]}}, "density": {"method": "The volume that VASP's r²SCAN+rVV10 gave after the learned potential's quench.", "known_error": "It was 4% from the measured density (root mean square) in 45 oxide glasses and dense films.", "g_per_cm3": 6.59}, "thermal_conductivity": {"method": "Calculated by the harmonic theory of Allen and Feldman, in r²SCAN+rVV10 without spin, by our plane-wave PAW DFT code. That relaxed the cell's atoms again at its volume, to 0.003 eV/Å, and found its force constants by perturbation theory, at 500 eV and Γ. They were interpolated to 4×4×4 wavevectors, with the long-ranged forces of the Born charges. A mode's diffusivity sums its couplings to the others by the heat flux, and we gave that sum's delta function a Gaussian's standard deviation of 1 meV, which is four spacings of the lower half of the modes. The modes have Bose–Einstein statistics, and the structure is frozen at every temperature. Anharmonicity, the long free paths of sound waves, any electrons' heat and a film's interfaces are left out.", "known_error": "It usually reads low, and it failed its check on films. For about 55 bulk oxide glasses at room temperature, it gave a median 0.8 of the measured value, and 0.65 to 1.1 for eight in ten. About a quarter of those were measured as diffusivities, which we multiplied by our own heat capacities. For 19 oxide and nitride films the median was 0.8 too, but that range was 0.5 to 1.6, and it predicted the changes between one laboratory's films no better than assuming none. In–Zn and In–Ga–Zn oxides read 0.45 to 0.75, and no oxide of Hf or Zr could be checked. Other temperatures are nearly unchecked, and the cold values can be much lower still, as Si₃N₄'s was at 100 K.", "at_300_k_w_per_m_k": 0.769, "along_x_y_and_z_at_300_k_w_per_m_k": [0.797, 0.771, 0.739], "by_temperature_w_per_m_k": {"100 K": 0.43, "150 K": 0.566, "200 K": 0.66, "250 K": 0.724, "300 K": 0.769, "400 K": 0.823, "500 K": 0.852, "600 K": 0.869}}, "dielectric_response": {"method": "Perturbation theory in r²SCAN+rVV10 by our DFT code, on a shifted 2×2×2 mesh, with the ions' part from the harmonic modes at Γ. One soft mode can dominate that part in a cell.", "known_error": "These weren't themselves checked against measurements. In 356 oxide cells both constants were a median 2% above those of a method in VASP, whose static constant erred by about 25% against measured oxides. That one was 1.6 to 1.8 times too high for five of nine films with much La or Zr, and only 0.4 to 0.6 of the four highest measured constants, those of Nb₂O₅, SrTa₂O₆, LaLuO₃ and a bismuth borate.", "electronic_dielectric_constant": 4.35, "static_dielectric_constant": 14.2, "mean_born_charges_e": {"In": 3.27, "O": -2.11, "Sn": 4.0}}, "notes_on_the_results": {"remarks": ["3 of the 6 melts showed Bragg peaks at first, and ended amorphous only when cooled again, faster."]}, "run_times": ["r²SCAN+rVV10 relaxation, perturbation theory with a field and Allen–Feldman sums in our DFT code (101 atoms): 681 s on 16 vCPUs (AMD EPYC)."]}